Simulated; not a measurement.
{"formula": "Cs2U2O7", "space_group": "C2/m", "property": "Seebeck coefficient against doping and temperature", "of": {"carriers": "holes"}, "method": {"name": "Boltzmann equation at a constant relaxation time, on r²SCAN's bands with spin–orbit coupling", "program": "The DFT code and BoltzTraP2 26.3.1", "known_error": "In our only tests with gaps over 1 eV in r²SCAN, on three oxides and TiCoSb, whose gaps reach 2.2 eV, it fell short of all 14 measured coefficients, typically by a third."}, "notes": ["BoltzTraP2 interpolated the bands from 86 k-points that symmetry leaves distinct, and misses further points near the edges by about 1 meV.", "Each mass is that of one parabolic band with as many holes and the same conductivity or Seebeck coefficient.", "The values without an axis are for grains of all orientations side by side. In so low a symmetry the axes are the conductivity's principal ones, which are found anew at each doping and temperature.", "While one sign of carrier conducts, the coefficient depends on how the relaxation time changes with energy, and not on its length. The second set of values has scattering in proportion to the density of states, which in doped crystals missed measurements by more, nearly always falling short, and sometimes had the wrong sign.", "The highest power factor is sought among the dopings of 10¹⁷ to 10²¹ per cm³ that give the coefficient the carriers' own sign, and leave the Fermi level within 0.5 eV of the gap.", "Doping only moves the Fermi level in the static crystal's bands, which is crude at 10²¹ per cm³. Phonon drag and polarons are left out, and whether the crystal can be so doped or so heated isn't calculated.", "The remaining notes are on the crystal's structure and ground state.", "Where empty 5f levels set the gap, that in r²SCAN can be far narrower than a hybrid functional's, and we haven't tested it against measurement.", "With spin–orbit coupling a gap in r²SCAN is usually too narrow, so it needn't be nearer the real one than the gap without."], "caution": "Some of these results are doubtful; see the notes after them.", "values": {"net_doping_per_cm3": [1e+18, 1e+19, 1e+20, 1e+21], "seebeck_coefficient_microvolt_per_K": {"300 K": [610, 413, 223, 68], "600 K": [692, 494, 297, 110], "900 K": [718, 532, 335, 141]}, "seebeck_coefficient_with_scattering_by_density_of_states_microvolt_per_K": {"300 K": [548, 351, 168, 52], "600 K": [647, 449, 256, 85], "900 K": [684, 497, 300, 114]}, "seebeck_coefficient_by_axis_microvolt_per_K": {"best conducting": {"300 K": [611, 413, 223, 65], "600 K": [693, 495, 298, 114], "900 K": [722, 535, 337, 145]}, "second": {"300 K": [619, 422, 232, 76], "600 K": [699, 500, 303, 109], "900 K": [716, 535, 337, 140]}, "third": {"300 K": [577, 379, 187, 40], "600 K": [652, 454, 257, 77], "900 K": [691, 494, 296, 106]}}, "conductivity_over_relaxation_time_1e18_per_ohm_m_s": {"300 K": [0.012, 0.12, 1.2, 9.9], "600 K": [0.01, 0.1, 1.0, 8.9], "900 K": [0.0091, 0.09, 0.88, 7.8]}, "conductivity_over_relaxation_time_by_axis_1e18_per_ohm_m_s": {"best conducting": {"300 K": [0.02, 0.2, 1.9, 16], "600 K": [0.017, 0.17, 1.7, 15], "900 K": [0.015, 0.15, 1.5, 13]}, "second": {"300 K": [0.013, 0.13, 1.3, 12], "600 K": [0.012, 0.12, 1.2, 11], "900 K": [0.011, 0.1, 1.0, 9.1]}, "third": {"300 K": [0.0039, 0.038, 0.35, 1.7], "600 K": [0.0024, 0.024, 0.23, 1.5], "900 K": [0.0018, 0.017, 0.17, 1.2]}}, "undoped_seebeck_coefficient_microvolt_per_K": {"900 K": 150}, "undoped_seebeck_coefficient_with_scattering_by_density_of_states_microvolt_per_K": {"900 K": 228}, "undoped_seebeck_coefficient_by_axis_microvolt_per_K": {"best conducting": {"900 K": 212}, "second": {"900 K": 14}, "third": {"900 K": 886}}, "undoped_conductivity_over_relaxation_time_1e18_per_ohm_m_s": {"900 K": 0.0015}, "undoped_conductivity_over_relaxation_time_by_axis_1e18_per_ohm_m_s": {"best conducting": {"900 K": 0.0023}, "second": {"900 K": 0.002}, "third": {"900 K": 0.00017}}, "undoped_carriers_of_each_sign_per_cm3": {"900 K": 9.7e+16}, "fermi_level_below_the_valence_band_top_eV": {"300 K": [-0.12, -0.06, 0.01, 0.13], "600 K": [-0.3, -0.18, -0.05, 0.11], "900 K": [-0.49, -0.31, -0.13, 0.09]}, "conductivity_mass_in_electron_masses": {"300 K": [2.3, 2.3, 2.4, 2.8], "600 K": [2.7, 2.7, 2.8, 3.2], "900 K": [3.1, 3.1, 3.2, 3.6]}, "seebeck_mass_in_electron_masses": {"300 K": [2.5, 2.5, 2.5, 2.3], "600 K": [2.3, 2.3, 2.3, 2.0], "900 K": [2.1, 2.1, 2.1, 1.9]}, "highest_power_factor_over_relaxation_time_1e10_W_per_m_K2_s": {"300 K": 6.8, "600 K": 13, "900 K": 17}, "doping_at_that_power_factor_per_cm3": {"300 K": 3e+20, "600 K": 4e+20, "900 K": 6e+20}, "seebeck_coefficient_at_that_power_factor_microvolt_per_K": {"300 K": 147, "600 K": 174, "900 K": 182}, "gap_of_these_bands_eV": 1.4}, "structure": {"cell": {"a": 14.574, "b": 4.338, "c": 7.552, "beta": 113.6}, "sites": [["Cs", "4i", 0.3977, 0, 0.5846], ["U", "4i", 0.1473, 0, 0.9917], ["O", "2a", 0, 0, 0], ["O", "4i", 0.089, 0, 0.7241], ["O", "4i", 0.1997, 0, 0.2591], ["O", "4i", 0.3094, 0, 0.0044]], "relaxed_in": "r²SCAN", "starting_structure": "a calculated one from the Materials Project"}, "ground_state": {"method": "r²SCAN", "program": "dft", "energy_above_hull_meV_per_atom": 7, "magnetic_order": "none"}, "notes_on_the_results": {"notes": ["The undoped crystal's own electrons and holes change the coefficient by 10 μV/K or more up to 10¹⁸ per cm³ at 900 K, and the second set's often at heavier doping and lower temperature too. Those values hang on the gap, and on giving electrons and holes the same relaxation time. r²SCAN usually makes a gap too narrow. HSE06 gives these bands a gap of 2.96 eV.", "The bands have a gap of 1.40 eV, against a gap of 1.93 eV without spin–orbit coupling. r²SCAN puts empty f bands too low and filled ones too high, so these results would be unreliable if the narrow f bands of U lay near a band edge, which this calculation doesn't tell.", "Within 0.3 eV of their top, the valence bands have maxima at Γ (one valley).", "The undoped values hang on the gap, and the coefficient above all on the assumption that electrons and holes have the same relaxation time. At 900 K they hold only for a perfect crystal, since a real one's defects can outnumber so few carriers. At 300 and 600 K the gap is too wide for the sums to give them.", "The remaining notes are on the crystal's structure and ground state.", "The crystal lies 7 meV per atom above another structure of this formula, one built by analogy with a form of Ba₂U₂O₇, in space group Imma."]}, "run_times": {"this_property": ["r²SCAN+SOC single point with band energies, 2 runs (11 atoms, 48 k-points): 16 s (bands at 58 k-points) and 18 s (bands at 56 k-points) on 16 vCPUs (AMD EPYC).", "BoltzTraP2, band interpolation and Boltzmann transport (11 atoms, 9 bands, 86 irreducible k-points): 4 s on 4 vCPUs (Intel Xeon).", "BoltzTraP2, band interpolation and search for valleys (11 atoms, 9 bands, 86 irreducible k-points): 2 s on 4 vCPUs (Intel Xeon).", "Together these used 9.5 vCPU-minutes."]}}